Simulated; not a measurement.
{"formula": "RbNaTiF6", "space_group": "P312", "property": "orbital make-up of the electronic states", "method": {"name": "r²SCAN, with Löwdin's projections of the states", "program": "our DFT code", "known_error": "In our tests on 61 crystals, our DFT code and VASP agreed within 0.05 eV on a centre and 1 point on a share nine times in ten, but another choice of orbitals often changes a share by 10 to 60% of itself, and typically moves a centre by 0.1 eV, or by 0.3 for an early metal's d and 0.7 for a metal's p."}, "notes": ["Our DFT code projects the states on free atoms' orbitals, made orthogonal by Löwdin's method, and our own script averages over energy, so counts and shares are approximate.", "A shell's centre is the mean energy of the middle 80% of its filled states, over all its element's atoms, and its marks are the means around their 10% and 90% points. Its count includes its share of the bonds, so a formally empty shell has one too.", "What a shell has below the lowest energy that is counted, as in the 2s bands of N, O and F, is left out, so its count can be short.", "Energies are from the valence-band top, and states are counted down to −12 eV, or −17 for Rb 4p. A shell may have gaps between its marks, so its centre is a mean and needn't be a level. Weight in a distant band can pull a mark far out, and the centre too.", "The shares of the highest filled and the lowest empty state are means over any states that are degenerate with them. Those within 0.3 eV can differ, since a flatter band nearby can outweigh that state.", "The rest of the states lies in shells that aren't named, such as most elements' outer s, or in no orbital, as between the atoms. Most metals' empty p shells aren't projected on, so their neighbours' counts and shares take in part of that weight.", "These states are calculated without spin–orbit coupling, which would split Rb 4p.", "The remaining notes are on the crystal's structure and ground state.", "The gap of a halide in r²SCAN is typically 25 to 35% too narrow, by our tests."], "structure": {"cell": {"a": 5.662, "c": 5.769}, "sites": [["Rb", "1a", 0, 0, 0], ["Na", "1d", "1/3", "2/3", 0.5], ["Ti", "1f", "2/3", "1/3", 0.5], ["F", "6l", 0.4051, 0.0521, 0.6858]], "relaxed_in": "r²SCAN", "starting_structure": "a calculated one from the Alexandria database"}, "values": {"filled_shells": {"Rb 4p": {"electrons_per_atom": 6.0, "centre_eV": -6.01, "lower_mark_eV": -6.0, "upper_mark_eV": -5.8}, "Ti 3d": {"electrons_per_atom": 1.7, "centre_eV": -2.25, "lower_mark_eV": -2.5, "upper_mark_eV": -1.9}, "F 2p": {"electrons_per_atom": 5.6, "centre_eV": -1.07, "lower_mark_eV": -2.3, "upper_mark_eV": -0.1}}, "shares_within_0.3_eV_of_the_valence_band_top_percent": {"F 2p": 99, "the rest": 1}, "shares_within_0.3_eV_of_the_conduction_band_bottom_percent": {"Ti 3d": 81, "F 2p": 15, "the rest": 3}, "shares_of_the_highest_filled_state_percent": {"F 2p": 99, "the rest": 1}, "shares_of_the_lowest_empty_state_percent": {"Ti 3d": 81, "F 2p": 14, "the rest": 5}}, "ground_state": {"method": "r²SCAN", "program": "our DFT code", "energy_above_hull_meV_per_atom": 21, "magnetic_order": "none"}, "notes_on_the_results": {"notes": ["The highest energy at which Rb 4p holds most of the states is −5.95 eV, and the next band begins 3.35 eV above that."]}, "run_times": {"this_property": ["Our DFT code, r²SCAN single point with density of states (9 atoms, 5×5×5 k-mesh, 1,440-point k-mesh for the density of states): 7 s on 16 vCPUs (AMD EPYC)."]}}